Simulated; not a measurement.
{"material": "amorphous SiO₂/largely crystalline HfO₂ with an oxide layer of 75% W and 25% Rb", "family": "dipole layers between amorphous silica and largely crystalline hafnia", "design": {"dopant": "W", "codopant": "Rb", "share": 25}, "added_cations_1e14_per_cm2": {"Rb": 1.81, "W": 5.44}, "method": "Learned potentials made this structure. NEP89 quenched the two films, and PET-MAD relaxed them, and then, with every mass set to 25 u, melted the middle of the stack at 5000 K, held it at 3200 K for 4.5 ps, cooled it to 1400 K in 9 ps and then to 100 K, and relaxed it. r²SCAN at 500 eV (PAW, Γ point, dipole correction) then relaxed it for up to 12 steps, towards 0.12 eV/Å. Atoms tagged 0 stayed where the potentials put them, and those tagged 2 moved as one body. The undoped stacks' and crystalline oxides' values were calculated beforehand in the DFT code, with the same PAW files. A threshold shift is the vacuum step of a blank, which is the same stack with a layer of HfO₂, less this stack's.", "check_against_measurements": "This method missed its check: for six elements, differences between mean shifts were 0.32 V off, where 0.25 was allowed and predicting no change gives 0.44. That supports a large change's direction, and not its size. The other quantities are unchecked. No measured shift was compared for Rb. No measured shift was compared for W.", "limits": "There is no silicon channel, gate metal or fixed charge, and the layer was put at the interface by hand. The potentials have no explicit long-range electrostatics. PET-MAD's energies favour large dipoles more than r²SCAN's do, so it probably exaggerates differences between layers. The slab's free faces can set its gap. The melt's height is fixed by an assumed volume for each oxide, which the added thickness mostly repeats.", "note": "This is one small glass. Its step scatters from glass to glass by 0.6 to 1.2 V, depending on the layer, so only the mean of many is a prediction. A state's shares are as the DFT code divides it among the atoms, and another division would give other shares.", "zero_of_the_shifts": "The blank only adds HfO₂ to HfO₂, which should shift nothing, yet its vacuum step lies 0.26 ± 0.05 V from that of the stack with no layer, for an unknown cause. So the zero of these shifts is unsure by about that much, and those from the blank were mostly more negative than the measured ones.", "threshold_shift_of_all_cells_V": {"mean": -0.943, "standard_error": 0.091, "cells": 125, "mean_from_the_stack_with_no_layer": -0.665}, "r2SCAN": {"vacuum_step_hafnia_less_silica_eV": -1.318, "slab_gap_eV": 1.367, "highest_filled_state_shares": {"O": 0.95, "Si": 0.05, "Hf": 0.0, "W": 0.0, "Rb": 0.01}, "lowest_empty_state_shares": {"O": 0.37, "Si": 0.0, "Hf": 0.04, "W": 0.59, "Rb": 0.0}, "threshold_shift_V": -0.504, "largest_force_left_eV_per_angstrom": 0.232, "dopants": {"Rb": {"effective_coordination_number": 6.4, "oxygen_bond_angstrom": 3.148, "share_of_its_oxygens_on_Si": 0.62, "share_of_its_oxygens_on_Hf": 0.12}, "W": {"effective_coordination_number": 4.55, "oxygen_bond_angstrom": 1.835, "share_of_its_oxygens_on_Si": 0.12, "share_of_its_oxygens_on_Hf": 0.58}}, "Si_O_Si_bridges": 45, "oxygens_on_one_Si": 6, "O_O_bonds": 0}, "structure_from_the_learned_potentials": {"cell_angstrom": [10.5, 10.5, 30.0], "elements": "O O Si O O O O O O Si Si Si Si O O Si O Si O O O Si Si O O Si O O Si O O O O Si O Si Si O O Si O O O O O O O O Si O O O Si O O O O Si Si Si Si O Si Si O O O O O Si O O Hf O O Hf O Hf Hf O O O Hf Hf O O Hf O Hf O Hf O O O Hf O Hf O O O O O Hf O O O O O O O O O O O O O O O O Hf O O Hf Hf O O O Hf O O Hf Hf O O O Hf O O Hf Hf O Hf Hf Hf O O W W O O O O W Rb O W O O O W O O O O O O O O Rb W O", "tags": "110010010100100011101110111010101001111001101001011001010110000100111010212121212121211122222212111112212222111211112111111211222211222212212122111111111111111111111111111", "positions_angstrom": [[0.499, 3.835, 15.279], [4.408, 8.451, 9.707], [0.344, 5.976, 6.001], [9.718, 9.804, 5.19], [4.871, 1.758, 9.901], [4.152, 6.838, 7.688], [7.251, 0.693, 5.074], [8.227, 4.829, 11.55], [0.529, 8.757, 7.309], [7.12, 10.137, 11.155], [0.458, 9.596, 8.681], [3.5, 6.407, 6.261], [4.877, 5.74, 12.207], [6.832, 5.11, 6.551], [0.654, 3.058, 7.733], [5.507, 4.121, 6.42], [7.074, 10.204, 9.544], [9.652, 8.612, 11.151], [7.803, 5.491, 8.971], [6.113, 8.684, 7.694], [2.939, 1.953, 8.286], [4.1, 2.933, 8.986], [7.159, 4.841, 10.329], [4.323, 5.068, 5.804], [0.629, 8.605, 11.883], [1.735, 9.659, 11.283], [5.668, 5.348, 13.54], [5.189, 3.599, 7.928], [1.383, 2.014, 8.679], [5.562, 2.706, 5.548], [5.823, 5.607, 10.872], [8.28, 10.356, 7.277], [6.906, 1.138, 11.658], [6.818, 10.139, 7.961], [4.544, 0.043, 5.158], [1.122, 2.13, 11.745], [3.785, 3.311, 12.92], [5.917, 9.216, 11.715], [9.743, 9.041, 9.585], [5.759, 1.071, 5.711], [3.595, 9.379, 7.308], [3.514, 4.845, 12.46], [6.872, 3.277, 10.164], [9.48, 6.137, 6.931], [10.397, 2.789, 12.574], [8.721, 3.647, 7.282], [3.735, 7.748, 5.299], [1.75, 9.367, 9.679], [0.486, 8.895, 5.674], [1.047, 2.545, 10.187], [9.281, 7.061, 11.24], [1.92, 6.02, 6.479], [4.563, 8.34, 8.112], [5.183, 2.858, 12.28], [1.916, 9.595, 5.23], [3.444, 4.069, 9.824], [0.292, 7.362, 5.105], [4.492, 8.61, 11.307], [5.942, 2.252, 10.994], [8.717, 0.44, 5.806], [3.476, 9.358, 5.68], [0.119, 4.393, 5.523], [10.071, 3.192, 6.517], [8.783, 6.068, 12.421], [9.642, 1.796, 5.804], [0.574, 0.648, 8.305], [3.24, 9.529, 11.816], [1.031, 0.527, 11.72], [2.497, 2.47, 12.49], [8.234, 5.179, 7.418], [8.518, 9.576, 11.767], [5.866, 0.78, 7.307], [6.686, 5.924, 23.399], [5.116, 3.035, 19.193], [4.938, 7.037, 23.108], [6.654, 6.939, 19.637], [6.685, 4.551, 24.871], [4.98, 4.284, 20.799], [1.439, 3.26, 24.499], [6.618, 8.42, 21.048], [3.188, 4.551, 24.87], [6.689, 0.457, 21.241], [8.438, 8.51, 24.495], [3.211, 1.826, 19.374], [1.44, 9.766, 22.912], [1.502, 0.468, 19.279], [8.473, 4.319, 20.805], [10.304, 5.686, 21.226], [3.186, 5.924, 23.397], [3.187, 9.801, 24.871], [10.188, 0.677, 23.395], [10.187, 4.554, 24.872], [3.188, 2.11, 24.926], [6.688, 7.36, 24.924], [1.512, 9.646, 20.757], [1.439, 4.515, 22.915], [6.785, 5.922, 15.025], [10.005, 8.288, 20.743], [5.294, 7.353, 15.395], [3.974, 3.009, 14.532], [7.983, 8.515, 19.003], [8.436, 4.515, 22.916], [8.438, 3.26, 24.499], [10.204, 0.35, 21.199], [10.188, 2.112, 24.923], [3.187, 7.36, 24.922], [4.938, 1.789, 23.109], [10.188, 7.363, 24.923], [7.783, 6.757, 13.42], [8.595, 5.983, 19.528], [4.956, 0.551, 19.303], [8.436, 9.765, 22.911], [4.975, 8.306, 19.003], [3.86, 9.492, 16.475], [3.243, 3.136, 20.942], [3.182, 0.43, 21.223], [8.437, 7.04, 23.108], [3.097, 5.663, 21.207], [6.727, 5.632, 21.257], [6.714, 1.81, 19.621], [3.283, 8.423, 20.936], [9.896, 7.377, 17.887], [10.198, 1.758, 19.545], [6.687, 0.674, 23.399], [10.177, 3.141, 21.087], [8.423, 3.03, 19.227], [10.187, 9.803, 24.865], [1.439, 8.51, 24.495], [4.937, 9.762, 22.914], [1.439, 1.792, 23.108], [8.345, 9.64, 20.755], [1.453, 4.245, 20.805], [4.938, 4.513, 22.913], [6.688, 2.11, 24.925], [6.688, 9.801, 24.87], [4.938, 8.508, 24.497], [9.182, 1.841, 14.711], [8.437, 1.791, 23.107], [3.187, 0.675, 23.399], [3.218, 6.948, 19.539], [1.437, 7.04, 23.107], [4.928, 9.65, 20.746], [10.187, 5.926, 23.399], [4.938, 3.259, 24.497], [1.398, 2.954, 19.257], [10.237, 1.672, 17.414], [9.999, 0.772, 15.922], [4.725, 2.982, 16.223], [8.211, 4.334, 14.834], [9.199, 9.696, 16.415], [6.592, 9.269, 16.765], [10.057, 5.382, 13.23], [9.764, 3.72, 14.124], [1.418, 7.842, 15.337], [4.25, 7.228, 12.09], [4.791, 8.139, 16.946], [3.403, 2.526, 17.364], [4.944, 5.785, 19.452], [8.42, 0.543, 19.328], [10.388, 6.893, 19.541], [5.977, 1.823, 16.438], [6.713, 6.88, 17.546], [1.014, 0.298, 15.27], [6.733, 3.136, 21.134], [1.442, 8.107, 19.349], [1.33, 5.699, 19.248], [3.431, 7.002, 17.442], [5.543, 4.572, 16.293], [1.558, 5.754, 10.186], [8.044, 8.279, 17.115], [8.385, 7.172, 15.764]]}, "structure_after_r2SCAN": {"cell_angstrom": [10.5, 10.5, 30.0], "elements": "O O Si O O O O O O Si Si Si Si O O Si O Si O O O Si Si O O Si O O Si O O O O Si O Si Si O O Si O O O O O O O O Si O O O Si O O O O Si Si Si Si O Si Si O O O O O Si O O Hf O O Hf O Hf Hf O O O Hf Hf O O Hf O Hf O Hf O O O Hf O Hf O O O O O Hf O O O O O O O O O O O O O O O O Hf O O Hf Hf O O O Hf O O Hf Hf O O O Hf O O Hf Hf O Hf Hf Hf O O W W O O O O W Rb O W O O O W O O O O O O O O Rb W O", "tags": "110010010100100011101110111010101001111001101001011001010110000100111010212121212121211122222212111112212222111211112111111211222211222212212122111111111111111111111111111", "positions_angstrom": [[1.082, 4.323, 15.125], [4.393, 8.461, 9.708], [0.344, 5.976, 6.001], [9.718, 9.804, 5.19], [4.98, 1.742, 9.906], [4.152, 6.838, 7.688], [7.251, 0.693, 5.074], [8.374, 4.803, 11.518], [0.529, 8.757, 7.309], [7.116, 10.154, 11.142], [0.458, 9.596, 8.681], [3.5, 6.407, 6.261], [5.082, 5.849, 12.272], [6.832, 5.11, 6.551], [0.654, 3.058, 7.733], [5.507, 4.121, 6.42], [7.055, 10.183, 9.538], [9.623, 8.6, 11.078], [7.841, 5.533, 8.959], [6.113, 8.684, 7.694], [2.975, 1.958, 8.306], [4.156, 2.906, 9.017], [7.268, 4.866, 10.326], [4.323, 5.068, 5.804], [0.545, 8.672, 11.892], [1.691, 9.668, 11.3], [5.942, 5.683, 13.608], [5.189, 3.599, 7.928], [1.406, 2.012, 8.663], [5.562, 2.706, 5.548], [5.983, 5.665, 10.922], [8.28, 10.356, 7.277], [7.083, 1.184, 11.598], [6.818, 10.139, 7.961], [4.544, 0.043, 5.158], [1.322, 2.172, 11.731], [3.996, 3.35, 12.885], [5.827, 9.391, 11.736], [9.699, 9.152, 9.56], [5.759, 1.071, 5.711], [3.595, 9.379, 7.308], [3.768, 4.908, 12.536], [6.963, 3.317, 10.09], [9.48, 6.137, 6.931], [10.691, 2.898, 12.621], [8.721, 3.647, 7.282], [3.735, 7.748, 5.299], [1.725, 9.343, 9.7], [0.486, 8.895, 5.674], [1.135, 2.549, 10.178], [9.415, 7.016, 10.966], [1.92, 6.02, 6.479], [4.563, 8.34, 8.112], [5.411, 2.926, 12.265], [1.916, 9.595, 5.23], [3.562, 4.005, 9.94], [0.292, 7.362, 5.105], [4.475, 8.662, 11.303], [6.084, 2.28, 10.95], [8.717, 0.44, 5.806], [3.476, 9.358, 5.68], [0.119, 4.393, 5.523], [10.071, 3.192, 6.517], [9.076, 6.063, 12.23], [9.642, 1.796, 5.804], [0.574, 0.648, 8.305], [3.18, 9.479, 11.848], [1.113, 0.58, 11.76], [2.75, 2.468, 12.414], [8.234, 5.179, 7.418], [8.432, 9.436, 11.745], [5.866, 0.78, 7.307], [7.59, 6.389, 23.456], [5.993, 3.472, 19.294], [5.841, 7.503, 23.165], [7.547, 7.391, 19.732], [7.589, 5.016, 24.928], [5.86, 4.742, 20.862], [2.343, 3.726, 24.556], [7.486, 8.877, 21.128], [4.092, 5.016, 24.927], [7.582, 0.913, 21.303], [9.342, 8.976, 24.552], [4.107, 2.258, 19.484], [2.344, 10.231, 22.969], [2.406, 0.899, 19.349], [9.369, 4.76, 20.877], [11.229, 6.168, 21.278], [4.09, 6.389, 23.453], [4.091, 10.266, 24.928], [11.091, 1.143, 23.452], [11.091, 5.019, 24.929], [4.091, 2.576, 24.982], [7.591, 7.825, 24.981], [2.387, 10.083, 20.81], [2.343, 4.98, 22.972], [7.288, 6.207, 14.927], [10.894, 8.741, 20.782], [6.056, 7.763, 15.505], [4.199, 3.158, 14.51], [8.866, 8.938, 19.062], [9.339, 4.981, 22.973], [9.342, 3.725, 24.555], [11.104, 0.804, 21.251], [11.091, 2.577, 24.98], [4.09, 7.825, 24.978], [5.841, 2.254, 23.165], [11.091, 7.828, 24.98], [8.209, 6.862, 13.284], [9.492, 6.422, 19.636], [5.87, 0.987, 19.356], [9.34, 10.23, 22.968], [5.866, 8.75, 19.017], [4.627, 10.0, 16.444], [4.132, 3.6, 21.036], [4.084, 0.89, 21.276], [9.341, 7.505, 23.164], [3.975, 6.129, 21.25], [7.617, 6.089, 21.323], [7.612, 2.276, 19.724], [4.173, 8.887, 20.961], [10.722, 7.718, 17.868], [11.102, 2.207, 19.617], [7.591, 1.14, 23.455], [11.077, 3.604, 21.15], [9.313, 3.486, 19.298], [11.09, 10.269, 24.921], [2.342, 8.976, 24.552], [5.841, 10.227, 22.971], [2.343, 2.257, 23.165], [9.228, 10.076, 20.782], [2.353, 4.709, 20.863], [5.842, 4.978, 22.97], [7.592, 2.575, 24.981], [7.592, 10.266, 24.927], [5.842, 8.973, 24.554], [9.827, 2.176, 14.954], [9.341, 2.256, 23.164], [4.091, 1.14, 23.456], [4.105, 7.411, 19.578], [2.341, 7.505, 23.163], [5.822, 10.106, 20.802], [11.09, 6.391, 23.456], [5.842, 3.724, 24.554], [2.31, 3.399, 19.332], [11.153, 2.05, 17.505], [10.781, 1.109, 16.064], [5.279, 3.212, 16.025], [8.728, 4.641, 14.844], [9.991, 10.04, 16.54], [7.396, 9.554, 16.897], [10.423, 5.469, 12.947], [10.251, 3.977, 14.129], [2.15, 8.162, 15.514], [4.348, 7.275, 12.09], [5.586, 8.701, 16.984], [4.25, 2.782, 17.437], [5.827, 6.249, 19.518], [9.309, 1.0, 19.393], [11.252, 7.335, 19.575], [6.529, 2.052, 15.946], [7.75, 7.096, 17.677], [1.738, 0.652, 15.282], [7.632, 3.601, 21.222], [2.299, 8.553, 19.384], [2.181, 6.146, 19.266], [4.246, 7.53, 17.512], [6.114, 4.796, 16.149], [1.867, 5.867, 10.244], [8.871, 8.486, 17.128], [9.021, 7.587, 15.611]]}, "run_times": ["melt and quench of 2 cells with the learned potential PET-MAD, 64 runs (171 atoms): 2,789 to 5,677 s each on 4 vCPUs (AMD EPYC, Intel Xeon).", "r²SCAN relaxation, 128 runs (171 atoms): 146 to 1,477 s each on 16 vCPUs (AMD EPYC, Intel Xeon).", "HSE06 single point, 4 runs (171 atoms): 483 to 1,180 s each on 16 vCPUs (AMD EPYC, Intel Xeon)."]}